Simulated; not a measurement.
{"formula": "Rb2AgCu2F7", "space_group": "I4/mmm", "property": "Bader charges", "method": {"name": "r²SCAN+U (U = 3 eV on Cu), with Bader's analysis of the density", "program": "our DFT code", "known_error": "In our tests on over 100 crystals, our DFT code's and VASP's mean charges of an element differed by 0.01 e in the median, and by about 0.3 e at most, in perchlorates, where our DFT code's match a calculation with all the electrons."}, "notes": ["Sites are numbered by element in the order of the structure's list, and are given only where an element's atoms differ by 0.05 e or more.", "A Bader charge is not an oxidation state: in a salt it's usually smaller, and in an alloy it also counts how the atoms share the space.", "Our own script averages the atoms' charges, and gives any maximum of the density on a bond between two like atoms of a non-metal or metalloid to those atoms.", "The remaining notes are on the crystal's structure and ground state.", "In our tests on five chlorides and bromides, the gap in r²SCAN with a U was up to 1.5 eV too narrow. We have tested no fluoride, whose gap may be several eV too narrow.", "r²SCAN+U can choose the wrong magnetic order, or give one to a crystal that really has none.", "Where Cu is beyond divalent, the gap and the moments can be false: r²SCAN with a U gave both to LaCuO₃, whose films are paramagnetic metals (Wang et al., arXiv:2504.07369, 2025)."], "values": {"mean_charges_e": {"Rb": 0.9, "Ag": 0.82, "Cu": 1.45, "F": -0.79}, "charges_of_unlike_sites_e": {"F1": -0.74, "F2": -0.8, "F3": -0.79}, "mean_basin_volumes_Å3": {"Rb": 24.4, "Ag": 18.8, "Cu": 8.4, "F": 13.3}}, "structure": {"cell": {"a": 4.152, "c": 20.692}, "sites": [["Rb", "4e", 0, 0, 0.1796], ["Ag", "2a", 0, 0, 0], ["Cu", "4e", 0, 0, 0.4092], ["F", "2b", 0, 0, 0.5], ["F", "4e", 0, 0, 0.3172], ["F", "8g", 0, 0.5, 0.087]], "relaxed_in": "r²SCAN+U (U = 3 eV on Cu)", "starting_structure": "a calculated one from the Alexandria database"}, "ground_state": {"method": "r²SCAN+U", "program": "our DFT code", "energy_above_hull_meV_per_atom": 61, "magnetic_order": "antiferromagnetic"}, "run_times": {"this_property": ["Our DFT code, r²SCAN+U single point with Bader charges (24 atoms, 128 k-points, spin-polarised): 59 s on 16 vCPUs (AMD EPYC)."]}}